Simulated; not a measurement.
{"formula": "Ti3Rh2Pd2", "space_group": "C2/m", "property": "optical response and colour of a metal", "method": {"name": "r²SCAN", "program": "dft", "known_error": "In our tests on 21 metals, its reflectance near 633 nm missed the measured one by 4 percentage points in the median, but by 19 to 28 in copper, TiN and AuAl₂, and in an earlier test by 38 in VN."}, "notes": ["The spectrum is that of independent particles, without local fields or spin–orbit coupling. The free electrons' damping isn't calculated, but taken as 0.1 eV. The transitions between bands are smeared by 0.1 eV, and their lifetimes, which would smooth peaks and dips, are left out.", "A reflectance is a flat surface's at normal incidence, and the colour is that of its mirror reflection in daylight. They and ε are means over polarisations. The film is free-standing and has that mean ε, and the sunlight is AM1.5G. The sphere is far smaller than the wavelength, and a value for a range is a mean over photon energy. The dip is the lowest clear local minimum from 390 to 750 nm, and its place is only rough.", "The lowest plasmon is taken as the first energy at which ε₁ rises through zero with an ε₂ under 2, or under 5 if that zero is sharp. The strongest peak of energy loss can lie far higher. Over 8 eV ε₁ often grazes zero, so the plasmon can be many eV wide, and another zero could have counted. Its energy hasn't been tested against measurement."], "values": {"unscreened_plasma_energy_of_free_electrons_eV": 2.82, "least_unscreened_plasma_energy_over_polarisations_eV": 2.56, "polarisation_of_plasmon_and_onset": "in the direction in which the crystal conducts best", "lowest_plasmon_eV": 11.39, "interband_onset_eV": null, "reflectance_percent": {"450 nm": 55, "550 nm": 54, "633 nm": 52, "650 nm": 52}, "permittivity_at_633_nm": {"ε1": 8.1, "ε2": 23}, "dip_in_reflectance": {"wavelength_nm": 610, "reflectance_percent": 52}, "interband_ε2": {"0.5 eV": 62, "0.75 eV": 55, "1 eV": 44, "1.25 eV": 32, "1.5 eV": 27, "2 eV": 23, "3 eV": 26, "5 eV": 10}, "colour_CIELAB": {"L*": 78, "a*": -1, "b*": -2, "C*": 2}, "sunlight_absorbed_by_an_opaque_piece_percent": 42, "daylight_through_a_10_nm_film_percent": 17, "width_of_hyperbolic_range_eV": 0.0, "absorption_of_a_small_sphere_in_water_um2_per_um3": {"400 to 700 nm": 9.0, "700 to 1350 nm": 4.3}, "mean_interband_ε2_from_800_to_2500_nm": 43}, "structure": {"cell": {"a": 8.383, "b": 3.934, "c": 6.578, "beta": 104.74}, "sites": [["Ti", "2a", 0, 0, 0], ["Ti", "4i", 0.399, 0, 0.2889], ["Rh", "4i", 0.3051, 0, 0.8758], ["Pd", "4i", 0.1328, 0, 0.4192]], "relaxed_in": "r²SCAN", "starting_structure": "a calculated one from the Alexandria database"}, "ground_state": {"method": "r²SCAN", "program": "dft", "energy_above_hull_meV_per_atom": 54, "magnetic_order": "none"}, "notes_on_the_results": {"notes": ["The free electrons' plasma energy is 2.82 eV (3.2 at 52° from a, 2.7 at 37° from c and 2.6 along b). The plasmon is given for light polarised in the direction in which the crystal conducts best. That polarisation's ε₁ first rises through zero at 0.49 eV, but with an ε₂ of 68 that is too damped to count as a plasmon. The lowest zero that is sharp, or has little loss, is the plasmon at 11.39 eV.", "For light polarised in the direction in which the crystal conducts best, the ε₂ of the transitions between bands is already over 1 at 0.3 eV, the lowest energy that is looked at, so no onset is given. A clear window, in which it stays under 1 just above the plasmon, is looked for only where the plasmon lies under 5 eV.", "At 633 nm, depending on the polarisation, the reflectance runs from 49 to 55%, a contrast of 6 points.", "The absorption of a small sphere of it in water has no strong, clear peak between 0.5 and 5 eV, but rises to 47 μm² per μm³ by 5 eV. The sphere's plasmon needs ε₁ near −3.5 and a small ε₂.", "From 2.86 eV to 3.31 eV, ε₁ is negative for one polarisation and positive for another, and that is the widest of several such stretches. But to count as hyperbolic it has to be larger in size than ε₂ in both, and no such range is 0.05 eV wide. Within that stretch it comes nearest at 3.14 eV, where ε is −3.0 + 25i along b and 3.5 + 30i at 4° from a."]}, "run_times": {"this_property": ["r²SCAN single point with independent-particle optics (7 atoms, 576 k-points, 288-point k-mesh for the optics, 122 bands, k·p interpolation between the k-points): 99 s on 4 vCPUs (AMD EPYC)."]}}